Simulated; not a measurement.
{"conductor": "RuAl (CsCl type)", "boundary": "Σ5 (210)[001] symmetric tilt boundary", "disorientation_deg": 36.9, "guest": "W in place of Ru", "series": ["The resistance that guests add to the Σ5 (210)[001] symmetric tilt boundary of RuAl (CsCl type)", "The resistance that W adds to conductors' grain boundaries"], "method": "Landauer transmission at zero bias between two semi-infinite perfect crystals, from plane-wave PAW DFT in our DFT code, in r²SCAN, PBEsol and LAK (the meta-GGA of Lebeda, Aschebrock and Kümmel), all on one structure. The junction's potential comes from a slab of 158 atoms, with about 15 Å or more of each crystal, k-points that span 38 Å or more, a Gaussian smearing of 0.1 eV and no search for lower electronic states. Each crystal's potential comes from a bulk run of its own. The plane waves fade out smoothly around 450 eV in r²SCAN, 360 eV in PBEsol and 570 eV in LAK. The conductance per area, G, is averaged over the electrons' energies at 300 K, with the atoms at rest, and is summed over 535 inequivalent k-points in r²SCAN, which the program refined. With G₁ and G₂ the perfect crystals' ballistic conductances, the specific resistance is 1/G − (1/G₁ + 1/G₂)/2, a formula that takes the arriving electrons' directions to be randomised. 1 fΩ m² is 10⁻¹⁵ Ω m². Those sizes and methods are of the cell with 2.51 guests per nm². The clean boundary has the same cutoffs, in its own repeat.", "structure_found_by": "The clean boundary is flat, ordered and at 0 K. 1,671 trials on interatomic potentials, ranked by the learned potential PET-MAD, proposed its forms, at the crystal's own composition. r²SCAN relaxed the best in a periodic bicrystal, whose boundaries are about 12 Å apart, and this is the lowest that ended soundly, or the simplest that ties with it. It was then set between two perfect crystals at r²SCAN's lattice, which were held at the offset of that bicrystal's grains, and r²SCAN relaxed the 24 Å between them again, in a slab with about 7 Å or more of each. At 0.84 guests per nm², a learned potential proposed the guest's sites, r²SCAN relaxed 5 of them, and the lowest sound one was taken. Each denser cell starts from that site in a smaller repeat, with no new search, so it needn't be the lowest form at its coverage, and whether it would form wasn't calculated. Every cell was relaxed as a bicrystal with guests at one of its two boundaries, whose grains could part and slide, and then between perfect crystals as the clean one was. The guests are an ordered array, and not a random one. The dilute guest had no moment over 0.1 μB, so no cell has spin.", "tests": "On 15 ordered grain boundaries in 11 conductors, 25 Å of each crystal in the slab changed the resistance by at most 0.5%. Relaxing a region about 10 Å thicker around each of those boundaries changed its resistance by at most 2%. As a second code, SIESTA with TBtrans repeated 200 of our smaller ordered boundaries in PBEsol, on the same structures and by the same formula. Of those, 95 had a guest, and 183 were drawn at random. It gave no result on 2 more. Our DFT code's whole resistance differed from SIESTA's by a median 1.3%, and by at most 20%. In seven null tests, in which the guest was the host's own atom in a shaken supercell, the resistance came within 1.5% of the clean boundary's, and our margin for a real change is twice that. Without the refined run, what the guests add in the main method moved by a median 0.2% of the clean boundary's resistance, and by at most 3%, in 51 cells of 19 cases. A null test at copper's coherent twin was then 3.6% off, so without that run the margin is 7% at a boundary that reflects under a tenth.", "lab_check": "We found no usable measurement of what a known amount of an impurity adds to a boundary's resistance. On elemental metals' clean boundaries this method missed its lab check, as in earlier studies, since real polycrystals resisted up to several times as much.", "the_dilute_site": {"about": "In r²SCAN, PBEsol and RPBE, on r²SCAN's structures, scaled to each method's lattice, at a fixed length and at 0 K. A negative energy favours the boundary over the guest's lowest such site in the bulk. In 20 tests, twice the area moved such an energy by about 0.04 eV on average (3 to 6% of the mean size), and by 0.2 eV at most. The lab check above isn't of these energies.", "sort": "in place of Ru", "distance_from_the_boundary's_plane_A": 0.85, "segregation_energy_eV": {"r²SCAN": -1.84, "PBEsol": -1.87, "RPBE": -1.75}}, "by_coverage": [{"guests_per_nm2": 0.84, "guests'_spacing_along_their_rows_and_between_those_A": [8.9, 13.3], "doubts": ["Some of these results are doubtful; see the notes after them."], "results": {"r²SCAN": {"specific_resistance_fOhm_m2": 2.05, "conductance_per_fOhm_m2": 0.3578, "perfect_crystal's_ballistic_conductance_per_fOhm_m2": 1.34, "percent_of_channels_reflected": 73.2, "program's_estimate_of_the_k_sum's_error_in_the_conductance_percent": 0.8}, "PBEsol": {"specific_resistance_fOhm_m2": 1.93, "conductance_per_fOhm_m2": 0.3731, "perfect_crystal's_ballistic_conductance_per_fOhm_m2": 1.34, "percent_of_channels_reflected": 72.1, "program's_estimate_of_the_k_sum's_error_in_the_conductance_percent": 0.9}, "LAK": {"specific_resistance_fOhm_m2": 2.2, "conductance_per_fOhm_m2": 0.3384, "perfect_crystal's_ballistic_conductance_per_fOhm_m2": 1.33, "percent_of_channels_reflected": 74.5, "program's_estimate_of_the_k_sum's_error_in_the_conductance_percent": 0.8}}, "clean_boundary's_specific_resistance_fOhm_m2": {"r²SCAN": 1.81, "PBEsol": 1.7, "LAK": 1.95}, "added_resistance_fOhm_m2": {"r²SCAN": 0.24, "PBEsol": 0.23, "LAK": 0.25}, "added_as_percent_of_the_clean": {"r²SCAN": 13, "PBEsol": 14, "LAK": 13}, "agreement": "All 3 methods with a value have it raise the resistance, by 13% to 14%.", "in_r²SCAN": {"guest's_neighbours_within_1.25_times_its_shortest_bonds_A": {"Ru": [2.49, 2.49, 2.62, 2.62, 2.73, 2.73, 3.11], "Al": [2.58, 2.89, 2.94, 3.04]}, "widening_over_the_clean_boundary_A": 0.02, "grains'_slide_from_the_start_A": 0.03, "largest_change_in_a_distance_under_3.5_A_from_the_start_A": 0.02, "guest's_Bader_charge_e": "left out, as the program doubted its basins"}, "notes_on_the_results": {"doubts": ["In r²SCAN and PBEsol and LAK this cell or the clean one lacks the second, refined self-consistent run, so their difference is less sure.", "In the transmission's longer slab r²SCAN leaves a force of 0.16 eV/Å on a relaxed atom."]}}, {"guests_per_nm2": 2.51, "guests'_spacing_along_their_rows_and_between_those_A": [3.0, 13.4], "doubts": ["Some of these results are doubtful; see the notes after them."], "results": {"r²SCAN": {"specific_resistance_fOhm_m2": 3.06, "conductance_per_fOhm_m2": 0.2624, "perfect_crystal's_ballistic_conductance_per_fOhm_m2": 1.34, "percent_of_channels_reflected": 80.4, "program's_estimate_of_the_k_sum's_error_in_the_conductance_percent": 0.9}, "PBEsol": {"specific_resistance_fOhm_m2": 2.88, "conductance_per_fOhm_m2": 0.2755, "perfect_crystal's_ballistic_conductance_per_fOhm_m2": 1.34, "percent_of_channels_reflected": 79.4, "program's_estimate_of_the_k_sum's_error_in_the_conductance_percent": 0.9}, "LAK": {"specific_resistance_fOhm_m2": 3.33, "conductance_per_fOhm_m2": 0.2447, "perfect_crystal's_ballistic_conductance_per_fOhm_m2": 1.33, "percent_of_channels_reflected": 81.6, "program's_estimate_of_the_k_sum's_error_in_the_conductance_percent": 0.9}}, "clean_boundary's_specific_resistance_fOhm_m2": {"r²SCAN": 1.81, "PBEsol": 1.7, "LAK": 1.95}, "added_resistance_fOhm_m2": {"r²SCAN": 1.26, "PBEsol": 1.18, "LAK": 1.39}, "added_as_percent_of_the_clean": {"r²SCAN": 69, "PBEsol": 70, "LAK": 71}, "agreement": "All 3 methods with a value have it raise the resistance, by 69% to 71%.", "in_r²SCAN": {"guest's_neighbours_within_1.25_times_its_shortest_bonds_A": {"Ru": [2.57, 2.57, 2.58, 2.58, 2.58, 2.58, 2.64, 2.64], "W": [2.98, 2.98], "Al": [2.99, 3.0, 3.06, 3.07]}, "widening_over_the_clean_boundary_A": 0.03, "grains'_slide_from_the_start_A": 3.43, "largest_change_in_a_distance_under_3.5_A_from_the_start_A": 2.09, "guest's_Bader_charge_e": "left out, as the program doubted its basins"}, "notes_on_the_results": {"doubts": ["From its start at the searched site the grains slid by 3.4 Å, and neighbours' distances changed by up to 2.1 Å. So the boundary has changed its form, and the added resistance includes that.", "In r²SCAN and PBEsol and LAK this cell or the clean one lacks the second, refined self-consistent run, so their difference is less sure.", "In the transmission's longer slab r²SCAN leaves a force of 0.15 eV/Å on a relaxed atom."]}}], "the_boundary": {"about": "In r²SCAN, for the clean boundary in the periodic bicrystal. A bond joins unlike atoms within 3.23 Å. An atom is disturbed if its neighbours lie, as a root mean square, over a tenth of the shortest bond from their places in either grain.", "lattice_constants_A": [2.983, 2.983, 2.983], "energy_J_m2": 1.198, "excess_volume_A3_per_A2": 0.22, "repeat's_area_A2": 39.8, "the_boundary's_plane_is": "no mirror or glide plane", "disturbed_atoms_per_nm2": 40.2, "net_bonds_missing_per_nm2": 15.1, "shortest_distances_A": {"bicrystal": {"Al–Al": 2.62, "Al–Ru": 2.42, "Ru–Ru": 2.56}, "bulk": {"Al–Al": 2.98, "Al–Ru": 2.58, "Ru–Ru": 2.98}}}, "structure_at_2.51_guests_per_nm2": {"guest's_place_among_the_atoms_between_counted_from_0": 32, "repeat_in_the_plane_A": [[2.983, 0.0, 0.0], [0.0, 13.3405, 0.0]], "lower_crystal": {"fills_the_heights_below_A": -0.219, "vectors_A": [[2.983, 0.0, 0.0], [0.0, 6.6703, 0.0], [0.0, -2.6681, 1.3341]], "atoms_A": [["Ru", 0.001, 5.567, 3.449], ["Al", 1.492, 4.9, 5.451]]}, "atoms_between_A": [["Al", 1.492, 2.228, 0.116], ["Al", 1.492, 8.899, 0.115], ["Ru", 0.001, 10.901, 0.775], ["Ru", 0.001, 4.227, 0.78], ["Al", 1.492, 12.903, 1.449], ["Al", 1.492, 6.231, 1.452], ["Ru", 0.001, 8.23, 2.118], ["Ru", 0.001, 1.561, 2.12], ["Al", 1.492, 10.241, 2.768], ["Al", 1.492, 3.563, 2.786], ["Ru", 0.001, 5.56, 3.456], ["Ru", 0.001, 12.24, 3.452], ["Al", 1.492, 7.562, 4.125], ["Al", 1.492, 0.899, 4.13], ["Ru", 0.001, 2.903, 4.795], ["Ru", 0.001, 9.581, 4.76], ["Al", 1.492, 4.901, 5.475], ["Al", 1.492, 11.57, 5.467], ["Ru", 0.001, 0.228, 6.131], ["Ru", 0.001, 6.912, 6.136], ["Al", 1.492, 8.922, 6.728], ["Al", 1.492, 2.231, 6.8], ["Ru", 0.001, 10.883, 7.47], ["Ru", 0.001, 4.227, 7.492], ["Al", 1.492, 6.214, 8.1], ["Al", 1.492, 12.88, 8.142], ["Ru", 0.001, 1.535, 8.797], ["Ru", 0.001, 8.242, 8.793], ["Al", 1.492, 10.269, 9.481], ["Al", 1.492, 3.496, 9.479], ["Ru", 0.001, 5.561, 10.148], ["Ru", 0.001, 12.221, 10.164], ["W", 1.492, 7.571, 10.778], ["Al", 1.492, 0.895, 10.803], ["Ru", 0.001, 2.886, 11.497], ["Ru", 0.001, 9.533, 11.525], ["Al", 1.493, 11.593, 12.151], ["Al", 1.493, 4.835, 12.155], ["Ru", 0.001, 0.235, 12.826], ["Ru", 0.001, 6.868, 12.844], ["Al", 1.493, 2.154, 13.519], ["Al", 1.493, 8.799, 13.59], ["Ru", 0.001, 10.83, 14.161], ["Ru", 0.001, 4.163, 14.183], ["Al", 1.493, 12.892, 14.652], ["Al", 1.493, 6.172, 14.708], ["Al", 1.493, 10.065, 15.944], ["Al", 1.493, 3.369, 15.941], ["Ru", 0.001, 1.318, 15.947], ["Ru", 0.001, 7.993, 15.917], ["Al", 1.493, 12.895, 17.238], ["Al", 1.493, 6.241, 17.264], ["Ru", 0.001, 10.842, 17.701], ["Ru", 0.001, 4.181, 17.693], ["Al", 1.493, 8.834, 18.361], ["Al", 1.493, 2.153, 18.345], ["Ru", 0.001, 0.224, 19.065], ["Ru", 0.001, 6.904, 19.079], ["Al", 1.493, 11.544, 19.743], ["Al", 1.493, 4.872, 19.74], ["Ru", 0.001, 2.882, 20.358], ["Ru", 0.001, 9.554, 20.371], ["Al", 1.493, 0.902, 21.077], ["Al", 1.493, 7.574, 21.089], ["Ru", 0.001, 5.558, 21.728], ["Ru", 0.001, 12.231, 21.728], ["Al", 1.493, 3.544, 22.369], ["Al", 1.493, 10.217, 22.374], ["Ru", 0.001, 8.22, 23.08], ["Ru", 0.001, 1.55, 23.075]], "upper_crystal": {"fills_the_heights_above_A": 23.393, "vectors_A": [[-2.983, 0.0, 0.0], [0.0, -6.6703, 0.0], [0.0, 2.6681, 1.3341]], "atoms_A": [["Ru", 2.984, 5.549, 15.055], ["Al", 1.493, 6.216, 17.056]]}}, "run_times": ["r²SCAN relaxation between two leads, in our DFT code (110 atoms): 31 s on one H200.", "r²SCAN relaxation of a bicrystal and its third vector, in our DFT code (204 atoms): 15 s on one H100.", "r²SCAN relaxation of a bicrystal and its third vector, in our DFT code (204 atoms): 55 s on 32 vCPUs (AMD EPYC).", "r²SCAN relaxation between two leads, in our DFT code (330 atoms): 1,289 s on 32 vCPUs (Intel Xeon).", "r²SCAN transmission in our DFT code, 2 runs (158 to 474 atoms): 126 to 777 s each on one H100.", "PBEsol transmission in our DFT code, 2 runs (158 to 474 atoms): 110 to 510 s each on one H100.", "LAK transmission in our DFT code, 2 runs (158 to 474 atoms): 137 to 1,762 s each on one H100.", "r²SCAN transmission in our DFT code (158 atoms): 1,518 s on 32 vCPUs (Intel Xeon).", "PBEsol transmission in our DFT code (158 atoms): 1,074 s on 32 vCPUs (AMD EPYC 9755).", "LAK transmission in our DFT code (158 atoms): 971 s on 32 vCPUs (AMD EPYC).", "r²SCAN relaxation of a bicrystal and its third vector, in our DFT code, 2 runs (68 atoms): 99 to 216 s each on 16 vCPUs (AMD EPYC, Intel Xeon Platinum 8488C).", "r²SCAN relaxation between two leads, in our DFT code (110 atoms): 14 s on one H100."]}